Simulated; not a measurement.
{"formula": "YSF", "space_group": "P4/nmm", "property": "point defect", "of": {"defect": "interstitial Y"}, "method": {"name": "r²SCAN supercell at one k-point, searched from several starting structures in PBEsol, relaxed in VASP, given its energies by single points in our DFT code, corrected for its size, and set against HSE06's band edges", "program": "VASP 6.6.1 for the supercells' structures, with our DFT code for their energies, our DFT code for the band edges and the permittivity, and pydefect 0.10.1 for the correction", "known_error": "This sort of defect wasn't checked systematically, but donors' levels deeper than 0.1 eV were 0.4 eV from measured ones on average, and anion vacancies' 0.6 eV; formation energies were 0.5 eV off for Schottky and Frenkel pairs, nearly all in halides, and a like calculation of neutral oxygen vacancies was 0.8 eV off. All those tests but the oxygen vacancies' had VASP's energies for the supercells, and not our DFT code's. The cells weren't relaxed again in our DFT code, which would usually change the energies only slightly."}, "notes": ["Charges from +3 to +1 were calculated, in a supercell of 48 atoms whose images lie 10.2 Å apart. There, at one mean-value k-point, away from Γ, VASP relaxed six defect structures with PBEsol, and then, with r²SCAN, the best at each charge that the defect held. A relaxation stops, often at its first step in the second functional, once it is predicted to gain under 4 meV more in the first or 8 meV in the second, and that gain is counted. One that runs out of steps may have up to 50 meV left. The size correction (after Kumagai and Oba) uses a static permittivity of 14.4 to 16.1 by axis.", "The remaining notes are on the crystal's structure and ground state.", "The gap in r²SCAN is typically 20 to 30% too narrow, by our tests."], "caution": "Some of these results are doubtful; see the notes after them.", "structure": {"origin_choice": 2, "cell": {"a": 3.777, "c": 6.822}, "sites": [["Y", "2c", 0.25, 0.25, 0.227], ["S", "2c", 0.25, 0.25, 0.6457], ["F", "2a", 0.75, 0.25, 0]], "relaxed_in": "r²SCAN", "starting_structure": "a calculated one from the Materials Project"}, "values": {"host_band_gap_eV": 2.28, "stable_charges": [3, 2, 1, 0], "further_charges_may_be_stable": true, "transition_levels": [{"charges": "+3/+2", "above_valence_band_eV": 2.07, "below_conduction_band_eV": 0.21, "kind": "shallow donor"}, {"charges": "+2/+1", "above_valence_band_eV": 2.19, "below_conduction_band_eV": 0.09, "kind": "shallow donor"}, {"charges": "+1/0", "above_valence_band_eV": 2.26, "below_conduction_band_eV": 0.02, "kind": "shallow donor"}], "formation_energy_with_fermi_level_at_valence_band_top_eV": {"+3": -0.17, "+2": 1.9, "+1": 4.09, "0": 6.35}, "formation_energy_with_fermi_level_in_mid_gap_eV": 3.25, "growth_for_these_energies": {"favours_the_defect": "most", "chemical_potentials_from_elements_at_0_K_eV": {"Y": -1.66}, "in_equilibrium_with": ["solid YF₃ from the Materials Project", "solid Y₅S₆ from Alexandria"]}, "opposite_growth": {"chemical_potentials_from_elements_at_0_K_eV": {"Y": -6.1}, "in_equilibrium_with": ["elemental S", "solid YF₃ from the Materials Project"], "adds_to_formation_energy_eV": 4.44}}, "ground_state": {"method": "r²SCAN", "program": "our DFT code", "energy_above_hull_meV_per_atom": 0, "magnetic_order": "none"}, "notes_on_the_results": {"notes": ["Aligned by the mean electrostatic potential, HSE06's valence-band top lies 0.38 eV below r²SCAN's, and its conduction-band bottom 0.12 eV above r²SCAN's, whose gap is 1.78 eV with the supercell's settings. Unless it is said below, a deep level stays put while those edges move, so its depth changes by that edge's shift.", "The formation energies and levels are from single points in our DFT code with r²SCAN, at the same k-point, on the structures that VASP relaxed: the perfect cell's and the defect's at a charge of +3. The elements' energies are our DFT code's too, as the chemical potentials are. The structures, the spins, the orbitals that decide which states count and the band masses are VASP's. So are r²SCAN's own gap and band edges above.", "The level (+3/+2) is shallow: no deeper state of its electron was found by a search that began in PBEsol, and a hydrogen-like model with a calculated band mass of 0.41 free-electron masses binds it by roughly 0.21 eV. The level (+2/+1) is shallow: no deeper state of its electron was found by a search that began in PBEsol, and a hydrogen-like model with a calculated band mass of 0.41 free-electron masses binds it by roughly 0.092 eV. The level (+1/0) is shallow: no supercell had that charge, and a hydrogen-like model with a calculated band mass of 0.41 free-electron masses binds it by roughly 0.023 eV.", "At a charge of +3, it has 5 S at 2.34 to 2.63 Å and 1 Y at 2.70 Å, and one Y atom has moved 1.2 Å away from it.", "From its element at 0 K, whatever else that would form, it costs 1.66 eV less.", "No run was made at a charge of 0, so a deeper state there isn't ruled out. No run was made at a negative charge, since the search stops where PBEsol shows no level of the defect's own for more electrons, so such a state isn't ruled out.", "F₂ is taken as no richer than at 1000 K and 1 bar, and all else is at 0 K. With the Fermi level less than 0.06 eV above the valence-band top its energy is below zero, so it would form until it had pushed the Fermi level back.", "The size correction reaches 1.8 eV, so the energy at a charge of +3 is less sure. Only its likeliest places were calculated, so a lower one may have been missed. Only the nearest neighbours are listed, so longer bonds may be left out.", "The remaining notes are on the crystal's structure and ground state.", "Only estimates put some other structures of this formula higher, so one may still be lower. They rest partly on a stored DFT result in our DFT code's r²SCAN, and partly on a structure that a learned potential relaxed, and DFT didn't."]}, "run_times": {"this_property": ["Our DFT code, r²SCAN single point, 3 runs: from 4 s (6 atoms, 100 k-points) to 20 s (49 atoms, 1 k-point, charged cell) on 4 vCPUs, summing to 36 s.", "Our DFT code, HSE06 single point (6 atoms, 108 k-points): 10 s on 16 vCPUs (AMD EPYC).", "Our DFT code, r²SCAN single point with band energies (6 atoms, 216 k-points, bands at 4 k-points): 6 s on 4 vCPUs (AMD EPYC).", "Our DFT code, r²SCAN DFPT Γ-point phonons, permittivity and Born charges with their ground state (6 atoms, 150 k-points, further k-points of its own for the field's response): 30 s on 4 vCPUs (AMD EPYC).", "pydefect, finite-size charge corrections, 9 runs: 2 to 3 s each on 4 vCPUs, summing to 23 s.", "Its runs, timed or not, include those on the perfect crystal, and any on an element, but not those behind its hull of competing phases."]}}